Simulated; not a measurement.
{"formula": "TiAlB4", "space_group": "Immm", "property": "Bader charges", "method": {"name": "r²SCAN, with Bader's analysis of the density", "program": "our DFT code", "known_error": "In our tests on over 100 crystals, our DFT code's and VASP's mean charges of an element differed by 0.01 e in the median, and by about 0.3 e at most, in perchlorates, where our DFT code's match a calculation with all the electrons."}, "notes": ["A Bader charge is not an oxidation state: in a salt it's usually smaller, and in an alloy it also counts how the atoms share the space.", "Our own script averages the atoms' charges, and gives any maximum of the density on a bond between two like atoms of a non-metal or metalloid to those atoms.", "Electrons between the atoms, as in an electride, count as an atom's unless the density has a maximum there."], "structure": {"cell": {"a": 3.003, "b": 5.163, "c": 6.573}, "sites": [["Ti", "2a", 0, 0, 0], ["Al", "2c", 0.5, 0.5, 0], ["B", "8l", 0, 0.3337, 0.2509]], "relaxed_in": "r²SCAN", "starting_structure": "a calculated one from the Alexandria database"}, "values": {"mean_charges_e": {"Ti": 1.51, "Al": 2.35, "B": -0.96}, "mean_basin_volumes_Å3": {"Ti": 8.4, "Al": 4.2, "B": 9.6}}, "ground_state": {"method": "r²SCAN", "program": "our DFT code", "energy_above_hull_meV_per_atom": 56, "magnetic_order": "none"}, "run_times": {"this_property": ["Our DFT code, r²SCAN single point with Bader charges (6 atoms, 1,728 k-points): 14 s on 4 vCPUs (AMD EPYC)."]}}